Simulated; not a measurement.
{"material": "amorphous Ta₀.₇Ga₀.₃O₂.₂ on 4H-SiC", "family": "amorphous insulators on GaN and silicon carbide", "design": {"channel": "4H-SiC", "host": "Ta", "guest": "Ga", "share": 0.3, "nitrogen": 0}, "what": "one periodic stack of amorphous Ta₀.₇Ga₀.₃O₂.₂ and 4H-SiC(0001), with two interfaces", "formula": "Ga9Ta21C120H24O78Si120", "method": "Quenched from the melt with the learned potential PET-MAD, and partly relaxed in r²SCAN with the channel's inner planes held. The barriers use this stack's line-up, HSE06 edges for the channel, and dielectric-dependent PBE0 edges for the vibrating glass. The channel is two mirrored halves, whose backs are capped with hydrogen and face each other across a gap.", "check_against_measurements": {"summary": "Barriers for holes were compared with 18 photoemission values from three groups, mostly of simple oxides on GaN. A change of insulator within one group's values was 0.63 eV off, against 1.03 eV for predicting no change, but among the metal oxides alone it was hardly better than predicting no change. Barriers for electrons failed the same check (1.6 eV off, no better than no change), and oxynitrides, the interface's own dipole and the other properties are unchecked.", "properties": {"barrier for holes": {"bar": "missed, with an error in a change of 0.63 eV, where 0.5 was allowed and predicting no change gives 1.03", "least_change_taken_as_resolved": "0.65 eV"}}, "failed": {"barrier for electrons": "an error in a change of 1.63 eV, against a bar of 0.50 and 1.60 for predicting no change"}}, "known_limit": "Against 12 measured cases on GaN and SiC, ten of this method's conduction edges were within about 0.8 eV, as often high as low. MgO's was about 3 eV too low, and that of an oxide of Al and Ti 1.5 eV too high. So a change in the barrier for electrons between insulators was no better than predicting none.", "caveats": ["By our own rule, a cell is partly crystallised if its cations' strongest Bragg peak is over half a perfect crystal's. Glassy ones have 0.15 to 0.4 of it, and some lie between.", "The hybrid's gaps of these glasses can miss those of real films by about 2 eV either way. Silica's is 9.9 eV against a measured 8.9 (Afanas'ev and Stesmans, 2000), and MgO's barriers on GaN are 2.3 eV for holes and 0.1 for electrons, against a measured 1.2 and 2.8 (Supardan and colleagues, 2019)."], "quench_ps": 13.8, "partly_crystallised": false, "strongest_bragg_peak_of_the_cations": 0.291, "barriers_ev": {"electrons": 0.424, "holes": 2.492}, "r2scan_gap_at_one_k_point_ev": 2.438, "largest_force_left_ev_angstrom": 0.368, "structure_from_learned_potential": {"lattice_angstrom": [[9.228, 5.328, 0.0], [-9.228, 5.328, 0.0], [0.0, 0.0, 45.632]], "sites_fractional": [["Si", 0.0038, 0.5044, 0.6017], ["Si", 0.168, 0.835, 0.5991], ["Si", 0.0049, 0.0016, 0.6004], ["Si", 0.167, 0.3331, 0.6013], ["Si", 0.3329, 0.6678, 0.6008], ["Si", 0.3326, 0.1665, 0.5976], ["Si", 0.4994, 0.5018, 0.5991], ["Si", 0.6746, 0.8414, 0.6035], ["Si", 0.5, 0.0024, 0.6009], ["Si", 0.6622, 0.3313, 0.6006], ["Si", 0.8353, 0.6699, 0.6045], ["Si", 0.8295, 0.17, 0.6018], ["C", 0.1679, 0.6685, 0.5861], ["C", 0.3345, 0.0001, 0.5859], ["C", 0.1665, 0.1676, 0.5859], ["C", 0.3324, 0.5013, 0.5867], ["C", 0.5034, 0.8354, 0.5885], ["C", 0.5004, 0.3353, 0.5854], ["C", 0.6698, 0.6712, 0.5887], ["C", 0.8376, 0.006, 0.5879], ["C", 0.6657, 0.168, 0.5864], ["C", 0.8328, 0.5014, 0.5891], ["C", 0.999, 0.8325, 0.5869], ["C", 0.9991, 0.3346, 0.5881], ["Si", 0.1667, 0.6667, 0.5453], ["Si", 0.3337, 0.9996, 0.545], ["Si", 0.1661, 0.1668, 0.5451], ["Si", 0.3329, 0.5002, 0.5455], ["Si", 0.501, 0.8336, 0.5463], ["Si", 0.5005, 0.3338, 0.5448], ["Si", 0.668, 0.6681, 0.5464], ["Si", 0.8339, 0.0012, 0.5461], ["Si", 0.6667, 0.1669, 0.5454], ["Si", 0.8332, 0.5007, 0.5466], ["Si", 0.999, 0.8325, 0.5457], ["Si", 0.9995, 0.3333, 0.5462], ["C", 0.1667, 0.5, 0.5317], ["C", 0.3333, 0.8333, 0.5317], ["C", 0.1667, 1.0, 0.5317], ["C", 0.3333, 0.3333, 0.5317], ["C", 0.5, 0.6667, 0.5317], ["C", 0.5, 0.1667, 0.5317], ["C", 0.6667, 0.5, 0.5317], ["C", 0.8333, 0.8333, 0.5317], ["C", 0.6667, 1.0, 0.5317], ["C", 0.8333, 0.3333, 0.5317], ["C", 0.0, 0.6667, 0.5317], ["C", 0.0, 0.1667, 0.5317], ["Si", 0.1667, 0.5, 0.4902], ["Si", 0.3333, 0.8333, 0.4902], ["Si", 0.1667, 1.0, 0.4902], ["Si", 0.3333, 0.3333, 0.4902], ["Si", 0.5, 0.6667, 0.4902], ["Si", 0.5, 0.1667, 0.4902], ["Si", 0.6667, 0.5, 0.4902], ["Si", 0.8333, 0.8333, 0.4902], ["Si", 0.6667, 1.0, 0.4902], ["Si", 0.8333, 0.3333, 0.4902], ["Si", 0.0, 0.6667, 0.4902], ["Si", 0.0, 0.1667, 0.4902], ["C", 0.1667, 0.6667, 0.4764], ["C", 0.3333, 0.0, 0.4764], ["C", 0.1667, 0.1667, 0.4764], ["C", 0.3333, 0.5, 0.4764], ["C", 0.5, 0.8333, 0.4764], ["C", 0.5, 0.3333, 0.4764], ["C", 0.6667, 0.6667, 0.4764], ["C", 0.8333, 0.0, 0.4764], ["C", 0.6667, 0.1667, 0.4764], ["C", 0.8333, 0.5, 0.4764], ["C", 0.0, 0.8333, 0.4764], ["C", 0.0, 0.3333, 0.4764], ["Si", 0.1667, 0.6667, 0.435], ["Si", 0.3333, 0.0, 0.435], ["Si", 0.1667, 0.1667, 0.435], ["Si", 0.3333, 0.5, 0.435], ["Si", 0.5, 0.8333, 0.435], ["Si", 0.5, 0.3333, 0.435], ["Si", 0.6667, 0.6667, 0.435], ["Si", 0.8333, 0.0, 0.435], ["Si", 0.6667, 0.1667, 0.435], ["Si", 0.8333, 0.5, 0.435], ["Si", 0.0, 0.8333, 0.435], ["Si", 0.0, 0.3333, 0.435], ["C", 1.0, 0.5, 0.4213], ["C", 0.1667, 0.8333, 0.4213], ["C", 0.0, 0.0, 0.4213], ["C", 0.1667, 0.3333, 0.4213], ["C", 0.3333, 0.6667, 0.4213], ["C", 0.3333, 0.1667, 0.4213], ["C", 0.5, 0.5, 0.4213], ["C", 0.6667, 0.8333, 0.4213], ["C", 0.5, 1.0, 0.4213], ["C", 0.6667, 0.3333, 0.4213], ["C", 0.8333, 0.6667, 0.4213], ["C", 0.8333, 0.1667, 0.4213], ["Si", 1.0, 0.5, 0.3798], ["Si", 0.1667, 0.8333, 0.3798], ["Si", 0.0, 0.0, 0.3798], ["Si", 0.1667, 0.3333, 0.3798], ["Si", 0.3333, 0.6667, 0.3798], ["Si", 0.3333, 0.1667, 0.3798], ["Si", 0.5, 0.5, 0.3798], ["Si", 0.6667, 0.8333, 0.3798], ["Si", 0.5, 1.0, 0.3798], ["Si", 0.6667, 0.3333, 0.3798], ["Si", 0.8333, 0.6667, 0.3798], ["Si", 0.8333, 0.1667, 0.3798], ["C", 0.1667, 0.6667, 0.366], ["C", 0.3333, 0.0, 0.366], ["C", 0.1667, 0.1667, 0.366], ["C", 0.3333, 0.5, 0.366], ["C", 0.5, 0.8333, 0.366], ["C", 0.5, 0.3333, 0.366], ["C", 0.6667, 0.6667, 0.366], ["C", 0.8333, 0.0, 0.366], ["C", 0.6667, 0.1667, 0.366], ["C", 0.8333, 0.5, 0.366], ["C", 0.0, 0.8333, 0.366], ["C", 0.0, 0.3333, 0.366], ["H", 0.1667, 0.6667, 0.3426], ["H", 0.3333, 0.0, 0.3426], ["H", 0.1667, 0.1667, 0.3426], ["H", 0.3333, 0.5, 0.3426], ["H", 0.5, 0.8333, 0.3426], ["H", 0.5, 0.3333, 0.3426], ["H", 0.6667, 0.6667, 0.3426], ["H", 0.8333, 0.0, 0.3426], ["H", 0.6667, 0.1667, 0.3426], ["H", 0.8333, 0.5, 0.3426], ["H", 0.0, 0.8333, 0.3426], ["H", 0.0, 0.3333, 0.3426], ["Si", 0.0059, 0.5088, 0.9987], ["Si", 0.1677, 0.8393, 0.0003], ["Si", 0.0042, 0.007, 0.9997], ["Si", 0.1712, 0.3408, 0.0007], ["Si", 0.338, 0.6712, 0.0011], ["Si", 0.3355, 0.1695, 0.9992], ["Si", 0.5027, 0.5051, 0.0015], ["Si", 0.6678, 0.8381, 0.0007], ["Si", 0.5011, 0.0061, 0.9994], ["Si", 0.6672, 0.3351, 0.9988], ["Si", 0.8273, 0.6739, 0.9982], ["Si", 0.8387, 0.1716, 0.9999], ["C", 0.1699, 0.6725, 0.0135], ["C", 0.334, 0.004, 0.0142], ["C", 0.17, 0.1726, 0.0135], ["C", 0.3356, 0.5038, 0.0147], ["C", 0.5019, 0.8392, 0.0137], ["C", 0.5013, 0.336, 0.0134], ["C", 0.6659, 0.6713, 0.0152], ["C", 0.8366, 0.0042, 0.0135], ["C", 0.6711, 0.1708, 0.0134], ["C", 0.8355, 0.5063, 0.0111], ["C", 0.9988, 0.8371, 0.0129], ["C", 0.0032, 0.3405, 0.0135], ["Si", 0.167, 0.6677, 0.0551], ["Si", 0.3335, 0.0007, 0.0551], ["Si", 0.1674, 0.1676, 0.055], ["Si", 0.3336, 0.5003, 0.0557], ["Si", 0.5002, 0.8345, 0.0551], ["Si", 0.5001, 0.3333, 0.0549], ["Si", 0.6668, 0.6675, 0.0556], ["Si", 0.8339, 0.0005, 0.0551], ["Si", 0.6675, 0.1674, 0.0548], ["Si", 0.8337, 0.5012, 0.054], ["Si", 0.9993, 0.8339, 0.0547], ["Si", 0.0003, 0.3348, 0.055], ["C", 0.1667, 0.5, 0.0689], ["C", 0.3333, 0.8333, 0.0689], ["C", 0.1667, 1.0, 0.0689], ["C", 0.3333, 0.3333, 0.0689], ["C", 0.5, 0.6667, 0.0689], ["C", 0.5, 0.1667, 0.0689], ["C", 0.6667, 0.5, 0.0689], ["C", 0.8333, 0.8333, 0.0689], ["C", 0.6667, 1.0, 0.0689], ["C", 0.8333, 0.3333, 0.0689], ["C", 0.0, 0.6667, 0.0689], ["C", 0.0, 0.1667, 0.0689], ["Si", 0.1667, 0.5, 0.1104], ["Si", 0.3333, 0.8333, 0.1104], ["Si", 0.1667, 1.0, 0.1104], ["Si", 0.3333, 0.3333, 0.1104], ["Si", 0.5, 0.6667, 0.1104], ["Si", 0.5, 0.1667, 0.1104], ["Si", 0.6667, 0.5, 0.1104], ["Si", 0.8333, 0.8333, 0.1104], ["Si", 0.6667, 1.0, 0.1104], ["Si", 0.8333, 0.3333, 0.1104], ["Si", 0.0, 0.6667, 0.1104], ["Si", 0.0, 0.1667, 0.1104], ["C", 0.1667, 0.6667, 0.1242], ["C", 0.3333, 0.0, 0.1242], ["C", 0.1667, 0.1667, 0.1242], ["C", 0.3333, 0.5, 0.1242], ["C", 0.5, 0.8333, 0.1242], ["C", 0.5, 0.3333, 0.1242], ["C", 0.6667, 0.6667, 0.1242], ["C", 0.8333, 0.0, 0.1242], ["C", 0.6667, 0.1667, 0.1242], ["C", 0.8333, 0.5, 0.1242], ["C", 0.0, 0.8333, 0.1242], ["C", 0.0, 0.3333, 0.1242], ["Si", 0.1667, 0.6667, 0.1655], ["Si", 0.3333, 0.0, 0.1655], ["Si", 0.1667, 0.1667, 0.1655], ["Si", 0.3333, 0.5, 0.1655], ["Si", 0.5, 0.8333, 0.1655], ["Si", 0.5, 0.3333, 0.1655], ["Si", 0.6667, 0.6667, 0.1655], ["Si", 0.8333, 0.0, 0.1655], ["Si", 0.6667, 0.1667, 0.1655], ["Si", 0.8333, 0.5, 0.1655], ["Si", 0.0, 0.8333, 0.1655], ["Si", 0.0, 0.3333, 0.1655], ["C", 1.0, 0.5, 0.1792], ["C", 0.1667, 0.8333, 0.1792], ["C", 0.0, 0.0, 0.1792], ["C", 0.1667, 0.3333, 0.1792], ["C", 0.3333, 0.6667, 0.1792], ["C", 0.3333, 0.1667, 0.1792], ["C", 0.5, 0.5, 0.1792], ["C", 0.6667, 0.8333, 0.1792], ["C", 0.5, 1.0, 0.1792], ["C", 0.6667, 0.3333, 0.1792], ["C", 0.8333, 0.6667, 0.1792], ["C", 0.8333, 0.1667, 0.1792], ["Si", 1.0, 0.5, 0.2207], ["Si", 0.1667, 0.8333, 0.2207], ["Si", 0.0, 0.0, 0.2207], ["Si", 0.1667, 0.3333, 0.2207], ["Si", 0.3333, 0.6667, 0.2207], ["Si", 0.3333, 0.1667, 0.2207], ["Si", 0.5, 0.5, 0.2207], ["Si", 0.6667, 0.8333, 0.2207], ["Si", 0.5, 1.0, 0.2207], ["Si", 0.6667, 0.3333, 0.2207], ["Si", 0.8333, 0.6667, 0.2207], ["Si", 0.8333, 0.1667, 0.2207], ["C", 0.1667, 0.6667, 0.2345], ["C", 0.3333, 0.0, 0.2345], ["C", 0.1667, 0.1667, 0.2345], ["C", 0.3333, 0.5, 0.2345], ["C", 0.5, 0.8333, 0.2345], ["C", 0.5, 0.3333, 0.2345], ["C", 0.6667, 0.6667, 0.2345], ["C", 0.8333, 0.0, 0.2345], ["C", 0.6667, 0.1667, 0.2345], ["C", 0.8333, 0.5, 0.2345], ["C", 0.0, 0.8333, 0.2345], ["C", 0.0, 0.3333, 0.2345], ["H", 0.1667, 0.6667, 0.258], ["H", 0.3333, 0.0, 0.258], ["H", 0.1667, 0.1667, 0.258], ["H", 0.3333, 0.5, 0.258], ["H", 0.5, 0.8333, 0.258], ["H", 0.5, 0.3333, 0.258], ["H", 0.6667, 0.6667, 0.258], ["H", 0.8333, 0.0, 0.258], ["H", 0.6667, 0.1667, 0.258], ["H", 0.8333, 0.5, 0.258], ["H", 0.0, 0.8333, 0.258], ["H", 0.0, 0.3333, 0.258], ["O", 0.195, 0.1734, 0.7977], ["Ta", 0.5806, 0.6264, 0.8197], ["Ta", 0.0089, 0.1849, 0.9366], ["O", 0.6506, 0.3192, 0.9635], ["O", 0.6551, 0.0497, 0.8598], ["O", 0.7019, 0.8632, 0.6388], ["O", 0.3772, 0.6302, 0.7346], ["O", 0.1726, 0.8887, 0.7993], ["Ta", 0.0896, 0.7729, 0.8368], ["O", 0.0312, 0.8766, 0.9085], ["O", 0.1823, 0.1741, 0.7357], ["O", 0.0368, 0.5253, 0.9623], ["O", 0.6347, 0.3097, 0.6365], ["O", 0.047, 0.162, 0.852], ["Ta", 0.2998, 0.0747, 0.7907], ["Ta", 0.1758, 0.987, 0.9358], ["O", 0.3444, 0.3429, 0.8617], ["Ta", 0.7029, 0.4129, 0.7184], ["O", 0.065, 0.3579, 0.916], ["O", 0.5921, 0.7061, 0.6915], ["O", 0.3125, 0.2939, 0.6858], ["Ta", 0.3175, 0.5506, 0.7715], ["O", 0.258, 0.656, 0.9068], ["O", 0.7602, 0.3081, 0.6934], ["Ta", 0.2141, 0.3259, 0.8339], ["O", 0.0261, 0.5217, 0.6371], ["O", 0.5905, 0.8129, 0.9082], ["O", 0.2583, 0.7836, 0.8489], ["O", 0.3348, 0.1708, 0.6331], ["O", 0.658, 0.1384, 0.9154], ["Ga", 0.8601, 0.9961, 0.6609], ["O", 0.7359, 0.8164, 0.8139], ["Ta", 0.3246, 0.1584, 0.7164], ["O", 0.5072, 0.325, 0.7317], ["O", 0.6259, 0.4641, 0.6814], ["O", 0.1407, 0.3699, 0.7697], ["O", 0.8799, 0.0631, 0.9065], ["Ga", 0.0688, 0.1756, 0.7652], ["O", 0.0137, 0.9942, 0.6366], ["O", 0.1458, 0.1445, 0.9142], ["O", 0.8013, 0.6102, 0.7178], ["O", 0.7143, 0.6151, 0.9112], ["Ta", 0.4643, 0.3242, 0.6581], ["Ga", 0.4229, 0.6796, 0.8884], ["O", 0.1699, 0.4613, 0.8399], ["Ta", 0.51, 0.7994, 0.7088], ["O", 0.3189, 0.6635, 0.6364], ["Ta", 0.0144, 0.0124, 0.8787], ["Ta", 0.6326, 0.1147, 0.8245], ["O", 0.526, 0.3086, 0.9082], ["O", 0.3421, 0.7727, 0.6899], ["O", 0.9671, 0.1433, 0.6852], ["O", 0.8686, 0.1749, 0.9642], ["Ta", 0.7014, 0.9226, 0.7815], ["O", 0.4941, 0.4849, 0.6348], ["Ta", 0.0562, 0.8582, 0.6666], ["Ga", 0.7379, 0.6652, 0.681], ["O", 0.384, 0.4641, 0.8049], ["Ta", 0.629, 0.6723, 0.94], ["O", 0.499, 0.0207, 0.9645], ["Ga", 0.6875, 0.0044, 0.8979], ["Ga", 0.799, 0.6808, 0.8765], ["O", 0.3319, 0.1577, 0.9632], ["Ta", 0.1855, 0.5306, 0.9385], ["O", 0.8501, 0.6865, 0.6407], ["O", 0.2588, 0.6616, 0.7911], ["O", 0.6143, 0.9031, 0.7446], ["O", 0.9797, 0.6256, 0.8054], ["O", 0.7672, 0.1172, 0.7978], ["O", 0.7854, 0.4013, 0.7575], ["O", 0.6222, 0.5572, 0.8569], ["O", 0.1546, 0.4686, 0.6872], ["O", 0.9412, 0.6547, 0.8623], ["O", 0.5083, 0.5193, 0.9655], ["Ta", 0.1772, 0.6247, 0.6666], ["O", 0.1689, 0.8411, 0.6349], ["O", 0.6727, 0.5353, 0.7983], ["O", 0.0558, 0.6985, 0.6834], ["O", 0.1713, 0.3285, 0.6361], ["O", 0.4804, 0.1742, 0.6835], ["O", 0.3456, 0.0615, 0.7521], ["O", 0.4367, 0.5412, 0.9117], ["O", 0.8948, 0.0116, 0.7681], ["Ta", 0.8032, 0.4714, 0.7954], ["O", 0.0255, 0.0311, 0.9634], ["O", 0.5072, 0.0173, 0.6365], ["O", 0.1137, 0.9487, 0.8521], ["O", 0.4641, 0.6878, 0.8478], ["O", 0.16, 0.8491, 0.9645], ["O", 0.3409, 0.0212, 0.9167], ["O", 0.6635, 0.8341, 0.9648], ["O", 0.628, 0.9951, 0.6887], ["O", 0.8885, 0.8559, 0.684], ["O", 0.5234, 0.921, 0.8064], ["Ga", 0.1343, 0.2945, 0.6748], ["O", 0.7963, 0.6848, 0.9636], ["O", 0.7448, 0.3272, 0.8237], ["Ta", 0.5287, 0.1741, 0.9346], ["Ta", 0.6444, 0.1461, 0.6656], ["O", 0.8021, 0.1652, 0.6382], ["O", 0.3352, 0.6541, 0.9654], ["O", 0.4594, 0.1336, 0.8155], ["O", 0.1703, 0.3507, 0.9641], ["Ga", 0.4925, 0.432, 0.8884], ["Ga", 0.3713, 0.7555, 0.823], ["O", 0.5283, 0.6989, 0.7836], ["O", 0.8325, 0.8637, 0.8691], ["O", 0.1957, 0.9954, 0.6919]]}, "structure_after_r2scan": {"lattice_angstrom": [[9.228, 5.328, 0.0], [-9.228, 5.328, 0.0], [0.0, 0.0, 45.632]], "sites_fractional": [["Si", 0.0023, 0.4997, 0.601], ["Si", 0.1673, 0.8317, 0.5988], ["Si", 0.0018, 0.9966, 0.6005], ["Si", 0.1648, 0.3284, 0.6011], ["Si", 0.3312, 0.6639, 0.6008], ["Si", 0.3315, 0.1649, 0.5981], ["Si", 0.4984, 0.4985, 0.5996], ["Si", 0.6715, 0.8372, 0.6032], ["Si", 0.4988, 0.9996, 0.6007], ["Si", 0.6606, 0.3288, 0.6011], ["Si", 0.8369, 0.6663, 0.6012], ["Si", 0.8289, 0.1674, 0.6014], ["C", 0.1669, 0.6655, 0.5862], ["C", 0.3334, 0.9985, 0.5863], ["C", 0.1646, 0.1636, 0.5862], ["C", 0.3316, 0.4979, 0.5871], ["C", 0.501, 0.8321, 0.5886], ["C", 0.4996, 0.3331, 0.5858], ["C", 0.6681, 0.6676, 0.5885], ["C", 0.8355, 0.0025, 0.588], ["C", 0.6645, 0.1659, 0.5866], ["C", 0.8315, 0.4963, 0.5884], ["C", 0.0003, 0.8316, 0.5859], ["C", 0.9983, 0.3312, 0.5877], ["Si", 0.1666, 0.6662, 0.5452], ["Si", 0.3334, 0.9995, 0.5451], ["Si", 0.1657, 0.1659, 0.5452], ["Si", 0.3328, 0.4995, 0.5456], ["Si", 0.5004, 0.833, 0.5462], ["Si", 0.5004, 0.3335, 0.5449], ["Si", 0.6671, 0.6673, 0.5462], ["Si", 0.8338, 0.0008, 0.546], ["Si", 0.6664, 0.1667, 0.5454], ["Si", 0.8327, 0.499, 0.5461], ["Si", 0.9999, 0.833, 0.5451], ["Si", 0.9994, 0.3326, 0.5459], ["C", 0.1667, 0.5, 0.5317], ["C", 0.3333, 0.8333, 0.5317], ["C", 0.1667, 1.0, 0.5317], ["C", 0.3333, 0.3333, 0.5317], ["C", 0.5, 0.6667, 0.5317], ["C", 0.5, 0.1667, 0.5317], ["C", 0.6667, 0.5, 0.5317], ["C", 0.8333, 0.8333, 0.5317], ["C", 0.6667, 1.0, 0.5317], ["C", 0.8333, 0.3333, 0.5317], ["C", 0.0, 0.6667, 0.5317], ["C", 0.0, 0.1667, 0.5317], ["Si", 0.1667, 0.5, 0.4902], ["Si", 0.3333, 0.8333, 0.4902], ["Si", 0.1667, 1.0, 0.4902], ["Si", 0.3333, 0.3333, 0.4902], ["Si", 0.5, 0.6667, 0.4902], ["Si", 0.5, 0.1667, 0.4902], ["Si", 0.6667, 0.5, 0.4902], ["Si", 0.8333, 0.8333, 0.4902], ["Si", 0.6667, 1.0, 0.4902], ["Si", 0.8333, 0.3333, 0.4902], ["Si", 0.0, 0.6667, 0.4902], ["Si", 0.0, 0.1667, 0.4902], ["C", 0.1667, 0.6667, 0.4764], ["C", 0.3333, 0.0, 0.4764], ["C", 0.1667, 0.1667, 0.4764], ["C", 0.3333, 0.5, 0.4764], ["C", 0.5, 0.8333, 0.4764], ["C", 0.5, 0.3333, 0.4764], ["C", 0.6667, 0.6667, 0.4764], ["C", 0.8333, 0.0, 0.4764], ["C", 0.6667, 0.1667, 0.4764], ["C", 0.8333, 0.5, 0.4764], ["C", 0.0, 0.8333, 0.4764], ["C", 0.0, 0.3333, 0.4764], ["Si", 0.1667, 0.6667, 0.435], ["Si", 0.3333, 0.0, 0.435], ["Si", 0.1667, 0.1667, 0.435], ["Si", 0.3333, 0.5, 0.435], ["Si", 0.5, 0.8333, 0.435], ["Si", 0.5, 0.3333, 0.435], ["Si", 0.6667, 0.6667, 0.435], ["Si", 0.8333, 0.0, 0.435], ["Si", 0.6667, 0.1667, 0.435], ["Si", 0.8333, 0.5, 0.435], ["Si", 0.0, 0.8333, 0.435], ["Si", 0.0, 0.3333, 0.435], ["C", 1.0, 0.5, 0.4213], ["C", 0.1667, 0.8333, 0.4213], ["C", 0.0, 0.0, 0.4213], ["C", 0.1667, 0.3333, 0.4213], ["C", 0.3333, 0.6667, 0.4213], ["C", 0.3333, 0.1667, 0.4213], ["C", 0.5, 0.5, 0.4213], ["C", 0.6667, 0.8333, 0.4213], ["C", 0.5, 1.0, 0.4213], ["C", 0.6667, 0.3333, 0.4213], ["C", 0.8333, 0.6667, 0.4213], ["C", 0.8333, 0.1667, 0.4213], ["Si", 1.0, 0.5, 0.3798], ["Si", 0.1667, 0.8333, 0.3798], ["Si", 0.0, 0.0, 0.3798], ["Si", 0.1667, 0.3333, 0.3798], ["Si", 0.3333, 0.6667, 0.3798], ["Si", 0.3333, 0.1667, 0.3798], ["Si", 0.5, 0.5, 0.3798], ["Si", 0.6667, 0.8333, 0.3798], ["Si", 0.5, 1.0, 0.3798], ["Si", 0.6667, 0.3333, 0.3798], ["Si", 0.8333, 0.6667, 0.3798], ["Si", 0.8333, 0.1667, 0.3798], ["C", 0.1667, 0.6667, 0.366], ["C", 0.3333, 0.0, 0.366], ["C", 0.1667, 0.1667, 0.366], ["C", 0.3333, 0.5, 0.366], ["C", 0.5, 0.8333, 0.366], ["C", 0.5, 0.3333, 0.366], ["C", 0.6667, 0.6667, 0.366], ["C", 0.8333, 0.0, 0.366], ["C", 0.6667, 0.1667, 0.366], ["C", 0.8333, 0.5, 0.366], ["C", 0.0, 0.8333, 0.366], ["C", 0.0, 0.3333, 0.366], ["H", 0.1667, 0.6667, 0.3426], ["H", 0.3333, 0.0, 0.3426], ["H", 0.1667, 0.1667, 0.3426], ["H", 0.3333, 0.5, 0.3426], ["H", 0.5, 0.8333, 0.3426], ["H", 0.5, 0.3333, 0.3426], ["H", 0.6667, 0.6667, 0.3426], ["H", 0.8333, 0.0, 0.3426], ["H", 0.6667, 0.1667, 0.3426], ["H", 0.8333, 0.5, 0.3426], ["H", 0.0, 0.8333, 0.3426], ["H", 0.0, 0.3333, 0.3426], ["Si", 0.0024, 0.5045, 0.9989], ["Si", 0.1651, 0.8354, 0.0005], ["Si", 0.0015, 0.0029, 0.9999], ["Si", 0.1682, 0.3362, 0.0006], ["Si", 0.3344, 0.6667, 0.0008], ["Si", 0.333, 0.1658, 0.9992], ["Si", 0.5, 0.5009, 0.0014], ["Si", 0.6652, 0.8337, 0.0003], ["Si", 0.4984, 0.0018, 0.9996], ["Si", 0.6647, 0.3313, 0.9989], ["Si", 0.8256, 0.6696, 0.9985], ["Si", 0.8352, 0.1671, 0.0001], ["C", 0.1673, 0.669, 0.0134], ["C", 0.3319, 0.0006, 0.0141], ["C", 0.1678, 0.1691, 0.0133], ["C", 0.3332, 0.5, 0.0144], ["C", 0.4993, 0.835, 0.0133], ["C", 0.4993, 0.3327, 0.0132], ["C", 0.6638, 0.6677, 0.015], ["C", 0.8337, 0.0002, 0.0134], ["C", 0.6685, 0.1673, 0.0133], ["C", 0.833, 0.5025, 0.0111], ["C", 0.9966, 0.8336, 0.013], ["C", 0.0005, 0.3366, 0.0133], ["Si", 0.1667, 0.6671, 0.055], ["Si", 0.3331, 0.0001, 0.0551], ["Si", 0.1672, 0.1671, 0.055], ["Si", 0.3333, 0.4997, 0.0555], ["Si", 0.4997, 0.8336, 0.055], ["Si", 0.4996, 0.3327, 0.0549], ["Si", 0.6663, 0.6669, 0.0555], ["Si", 0.8333, 0.9996, 0.055], ["Si", 0.6671, 0.1668, 0.0548], ["Si", 0.8333, 0.5004, 0.0541], ["Si", 0.9988, 0.8332, 0.0548], ["Si", 0.9999, 0.3341, 0.055], ["C", 0.1667, 0.5, 0.0689], ["C", 0.3333, 0.8333, 0.0689], ["C", 0.1667, 1.0, 0.0689], ["C", 0.3333, 0.3333, 0.0689], ["C", 0.5, 0.6667, 0.0689], ["C", 0.5, 0.1667, 0.0689], ["C", 0.6667, 0.5, 0.0689], ["C", 0.8333, 0.8333, 0.0689], ["C", 0.6667, 1.0, 0.0689], ["C", 0.8333, 0.3333, 0.0689], ["C", 0.0, 0.6667, 0.0689], ["C", 0.0, 0.1667, 0.0689], ["Si", 0.1667, 0.5, 0.1104], ["Si", 0.3333, 0.8333, 0.1104], ["Si", 0.1667, 1.0, 0.1104], ["Si", 0.3333, 0.3333, 0.1104], ["Si", 0.5, 0.6667, 0.1104], ["Si", 0.5, 0.1667, 0.1104], ["Si", 0.6667, 0.5, 0.1104], ["Si", 0.8333, 0.8333, 0.1104], ["Si", 0.6667, 1.0, 0.1104], ["Si", 0.8333, 0.3333, 0.1104], ["Si", 0.0, 0.6667, 0.1104], ["Si", 0.0, 0.1667, 0.1104], ["C", 0.1667, 0.6667, 0.1242], ["C", 0.3333, 0.0, 0.1242], ["C", 0.1667, 0.1667, 0.1242], ["C", 0.3333, 0.5, 0.1242], ["C", 0.5, 0.8333, 0.1242], ["C", 0.5, 0.3333, 0.1242], ["C", 0.6667, 0.6667, 0.1242], ["C", 0.8333, 0.0, 0.1242], ["C", 0.6667, 0.1667, 0.1242], ["C", 0.8333, 0.5, 0.1242], ["C", 0.0, 0.8333, 0.1242], ["C", 0.0, 0.3333, 0.1242], ["Si", 0.1667, 0.6667, 0.1655], ["Si", 0.3333, 0.0, 0.1655], ["Si", 0.1667, 0.1667, 0.1655], ["Si", 0.3333, 0.5, 0.1655], ["Si", 0.5, 0.8333, 0.1655], ["Si", 0.5, 0.3333, 0.1655], ["Si", 0.6667, 0.6667, 0.1655], ["Si", 0.8333, 0.0, 0.1655], ["Si", 0.6667, 0.1667, 0.1655], ["Si", 0.8333, 0.5, 0.1655], ["Si", 0.0, 0.8333, 0.1655], ["Si", 0.0, 0.3333, 0.1655], ["C", 1.0, 0.5, 0.1792], ["C", 0.1667, 0.8333, 0.1792], ["C", 0.0, 0.0, 0.1792], ["C", 0.1667, 0.3333, 0.1792], ["C", 0.3333, 0.6667, 0.1792], ["C", 0.3333, 0.1667, 0.1792], ["C", 0.5, 0.5, 0.1792], ["C", 0.6667, 0.8333, 0.1792], ["C", 0.5, 1.0, 0.1792], ["C", 0.6667, 0.3333, 0.1792], ["C", 0.8333, 0.6667, 0.1792], ["C", 0.8333, 0.1667, 0.1792], ["Si", 1.0, 0.5, 0.2207], ["Si", 0.1667, 0.8333, 0.2207], ["Si", 0.0, 0.0, 0.2207], ["Si", 0.1667, 0.3333, 0.2207], ["Si", 0.3333, 0.6667, 0.2207], ["Si", 0.3333, 0.1667, 0.2207], ["Si", 0.5, 0.5, 0.2207], ["Si", 0.6667, 0.8333, 0.2207], ["Si", 0.5, 1.0, 0.2207], ["Si", 0.6667, 0.3333, 0.2207], ["Si", 0.8333, 0.6667, 0.2207], ["Si", 0.8333, 0.1667, 0.2207], ["C", 0.1667, 0.6667, 0.2345], ["C", 0.3333, 0.0, 0.2345], ["C", 0.1667, 0.1667, 0.2345], ["C", 0.3333, 0.5, 0.2345], ["C", 0.5, 0.8333, 0.2345], ["C", 0.5, 0.3333, 0.2345], ["C", 0.6667, 0.6667, 0.2345], ["C", 0.8333, 0.0, 0.2345], ["C", 0.6667, 0.1667, 0.2345], ["C", 0.8333, 0.5, 0.2345], ["C", 0.0, 0.8333, 0.2345], ["C", 0.0, 0.3333, 0.2345], ["H", 0.1667, 0.6667, 0.258], ["H", 0.3333, 0.0, 0.258], ["H", 0.1667, 0.1667, 0.258], ["H", 0.3333, 0.5, 0.258], ["H", 0.5, 0.8333, 0.258], ["H", 0.5, 0.3333, 0.258], ["H", 0.6667, 0.6667, 0.258], ["H", 0.8333, 0.0, 0.258], ["H", 0.6667, 0.1667, 0.258], ["H", 0.8333, 0.5, 0.258], ["H", 0.0, 0.8333, 0.258], ["H", 0.0, 0.3333, 0.258], ["O", 0.1771, 0.1518, 0.7982], ["Ta", 0.5628, 0.5999, 0.8195], ["Ta", 0.9982, 0.1728, 0.9365], ["O", 0.6491, 0.3137, 0.9634], ["O", 0.6174, 0.026, 0.86], ["O", 0.6917, 0.8561, 0.6387], ["O", 0.358, 0.6225, 0.7348], ["O", 0.1504, 0.8759, 0.7944], ["Ta", 0.0735, 0.761, 0.8325], ["O", 0.0337, 0.8649, 0.9079], ["O", 0.1841, 0.1132, 0.7437], ["O", 0.0285, 0.5169, 0.9622], ["O", 0.632, 0.3082, 0.6377], ["O", 0.0327, 0.1413, 0.8532], ["Ta", 0.2768, 0.0511, 0.7796], ["Ta", 0.174, 0.981, 0.9361], ["O", 0.333, 0.3189, 0.8612], ["Ta", 0.6786, 0.3816, 0.7229], ["O", 0.0538, 0.3455, 0.9161], ["O", 0.5731, 0.7024, 0.6957], ["O", 0.2991, 0.2684, 0.6877], ["Ta", 0.306, 0.5286, 0.7704], ["O", 0.2474, 0.6387, 0.9063], ["O", 0.743, 0.2922, 0.6953], ["Ta", 0.1991, 0.2895, 0.8328], ["O", 0.022, 0.5083, 0.6366], ["O", 0.582, 0.8009, 0.9076], ["O", 0.2377, 0.7671, 0.8462], ["O", 0.3357, 0.1736, 0.6338], ["O", 0.656, 0.1312, 0.9153], ["Ga", 0.8509, 0.9669, 0.6616], ["O", 0.7169, 0.7927, 0.8143], ["Ta", 0.309, 0.1051, 0.7121], ["O", 0.4877, 0.2809, 0.7349], ["O", 0.6184, 0.4576, 0.6861], ["O", 0.1383, 0.3457, 0.7632], ["O", 0.868, 0.048, 0.9065], ["Ga", 0.0569, 0.1499, 0.7652], ["O", 0.0032, 0.9789, 0.6368], ["O", 0.1352, 0.1308, 0.9139], ["O", 0.7608, 0.5828, 0.7306], ["O", 0.7096, 0.602, 0.9112], ["Ta", 0.4616, 0.3219, 0.6596], ["Ga", 0.415, 0.6645, 0.8889], ["O", 0.1491, 0.4232, 0.8335], ["Ta", 0.4882, 0.7979, 0.711], ["O", 0.3153, 0.6535, 0.6366], ["Ta", 0.0015, 0.9908, 0.8795], ["Ta", 0.5993, 0.0873, 0.8235], ["O", 0.5187, 0.2963, 0.9084], ["O", 0.3222, 0.7644, 0.6903], ["O", 0.9533, 0.1198, 0.6854], ["O", 0.861, 0.1663, 0.9642], ["Ta", 0.6822, 0.9009, 0.7825], ["O", 0.4919, 0.4785, 0.6358], ["Ta", 0.0213, 0.8068, 0.6633], ["Ga", 0.7113, 0.6519, 0.6983], ["O", 0.3746, 0.4418, 0.8038], ["Ta", 0.6286, 0.6626, 0.9403], ["O", 0.4958, 0.0135, 0.9646], ["Ga", 0.6752, 0.9923, 0.897], ["Ga", 0.7856, 0.659, 0.8757], ["O", 0.3289, 0.1524, 0.963], ["Ta", 0.1758, 0.5187, 0.9389], ["O", 0.864, 0.6792, 0.6367], ["O", 0.2419, 0.6332, 0.7904], ["O", 0.5891, 0.8961, 0.7467], ["O", 0.9693, 0.6023, 0.8026], ["O", 0.7439, 0.0917, 0.7997], ["O", 0.7675, 0.364, 0.7598], ["O", 0.6063, 0.5366, 0.8571], ["O", 0.1514, 0.45, 0.6868], ["O", 0.9212, 0.6374, 0.8571], ["O", 0.5046, 0.5111, 0.9653], ["Ta", 0.1707, 0.6051, 0.6663], ["O", 0.1652, 0.8289, 0.6351], ["O", 0.6625, 0.5149, 0.7991], ["O", 0.0334, 0.6624, 0.6833], ["O", 0.1659, 0.3186, 0.6361], ["O", 0.4675, 0.1557, 0.6831], ["O", 0.3378, 0.9988, 0.7439], ["O", 0.4297, 0.5265, 0.9116], ["O", 0.8747, 0.9937, 0.7677], ["Ta", 0.7888, 0.4456, 0.7967], ["O", 0.0205, 0.023, 0.9633], ["O", 0.5057, 0.0143, 0.6365], ["O", 0.0929, 0.9293, 0.85], ["O", 0.4431, 0.6598, 0.8477], ["O", 0.1563, 0.8431, 0.9647], ["O", 0.3383, 0.0118, 0.9172], ["O", 0.6604, 0.8257, 0.9642], ["O", 0.6135, 0.9858, 0.6892], ["O", 0.8646, 0.8193, 0.6846], ["O", 0.502, 0.8891, 0.8069], ["Ga", 0.1213, 0.2711, 0.674], ["O", 0.7952, 0.6782, 0.9635], ["O", 0.7205, 0.2996, 0.825], ["Ta", 0.5271, 0.1661, 0.9351], ["Ta", 0.6468, 0.1393, 0.6648], ["O", 0.8021, 0.1664, 0.6381], ["O", 0.3275, 0.646, 0.9649], ["O", 0.4383, 0.1091, 0.8049], ["O", 0.165, 0.3424, 0.9636], ["Ga", 0.4766, 0.4125, 0.8884], ["Ga", 0.3471, 0.7223, 0.8231], ["O", 0.5191, 0.6746, 0.7818], ["O", 0.8187, 0.8435, 0.8704], ["O", 0.1655, 0.9631, 0.6894]]}, "definitions": "The barrier for holes is the channel's valence edge less the insulator's, and that for electrons is the insulator's conduction edge less the channel's. By our own rule, the glass's valence edge passes over one filled level for every 20 anions, which in oxides usually puts it 0.2 to 0.7 eV under the highest, and with nitrogen can put it further. Its conduction edge passes over up to as many empty levels that are spread over fewer than ten atoms.", "run_times": ["r²SCAN and HSE06 on the channel's crystal (8 atoms): 8 s on 16 vCPUs (Intel Xeon).", "melt, quench and vibrations of the glass with PET-MAD, 6 runs (96 atoms): 1,334 to 1,470 s each on 4 vCPUs (AMD EPYC).", "r²SCAN relaxation of the glass in the DFT code, 6 runs (96 atoms): 262 to 1,346 s each on 16 vCPUs (Intel Xeon).", "levels of the glass in the DFT code, once with HSE06 and twice with dielectric-dependent PBE0, 6 runs (96 atoms): 199 to 404 s each on 16 vCPUs (AMD EPYC).", "melt and quench of the insulator on the channel with PET-MAD, 10 runs (276 atoms): 1,074 to 2,753 s each on 16 vCPUs (AMD EPYC).", "r²SCAN relaxation of the stack in the DFT code, 10 runs (372 atoms): 170 to 690 s each on 16 vCPUs (AMD EPYC, Intel Xeon)."]}